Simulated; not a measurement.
{"material": "amorphous Si₄₄Te₅₆", "family": "infrared chalcogenide glasses", "design": {"base": "Te", "second": "Si", "second_percent": 44, "third": null, "third_percent": 0, "fourth": null, "fourth_percent": 0}, "nominal_atomic_percent": {"Si": 44.0, "Te": 56.0}, "method": "One cell of this glass, which learned potentials quenched from the melt and DFT then relaxed. One cell's values scatter about the glass's. The melts were cooled under a load, which was chosen to bring six trial glasses near their measured densities. So fast a quench leaves more disorder than a real glass has, and the composition may really crystallise or unmix. VASP then calculated the cells in r²SCAN+rVV10 at one k-point, without spin. A cell counts as relaxed if no force is over 0.15 eV/Å. A learned potential proposes how the ions follow a strain or a field, and directions in which it slides are pinned. That can leave one cell's modulus a fifth too high. The moduli are Voigt's averages, an upper bound. Neighbours are counted within 0.4 Å of the sum of their covalent radii but not across four-membered rings, and their means are over the atoms. The mean bond length averages each kind of bond's median. The formation energy is from the elements' crystals and molecules, whose runs had their own cutoff and k-meshes, with no correction. The electrons' responses are plain r²SCAN's. The spectrum is of independent electrons on a finer mesh, with the empty bands raised by HSE06's shift. Tauc's line is fitted where α is 100,000 to 400,000 per cm. The index is at 1550 nm, from that spectrum alone. The index leaves out the defects' absorption, below the Tauc gap or under 0.25 eV in r²SCAN. A nearly gapless cell's index can be a fifth from the others'.", "check_against_measurements": {"summary": "Against measurements on chalcogenide films and glasses, this method's mean error, and its root-mean-square error in a change, were: density 3% low and 4% (32 cases, and 1 with no value); Young's modulus 14% low and 20% (32 cases); index 7% high and 11% (18 cases); dielectric constant κ 4% high and 24% (8 cases, and 2 with no value); Tauc gap 22% low and 29% (27 cases). Over amorphous materials of all sorts, they were 1% high and 2% for 50 bond lengths, and 1% high and 13% for 53 coordination numbers. Between like materials the Tauc gap did no better than predicting no change. There were too few cases to judge dielectric constant κ. No formation energy or thermal conductivity was compared.", "properties": {"density": {"bar": "met", "least_change_taken_as_resolved": "10%"}, "Young's modulus": {"bar": "missed, with an error in a change of 20%, against a bar of 13% and 44% for predicting no change", "least_change_taken_as_resolved": "22%"}, "refractive index": {"bar": "missed, with an error in a change of 11%, against a bar of 3.5% and 22% for predicting no change", "least_change_taken_as_resolved": "13%"}, "mean bond length": {"bar": "missed, with an error in a change of 2.7% among films, against a bar of 2% and 22% for predicting no change", "least_change_taken_as_resolved": "4%"}, "mean coordination number": {"bar": "missed, with an error in a change of 13% (15% among films), against a bar of 10% and 69% for predicting no change", "least_change_taken_as_resolved": "17%"}}, "failed": {"Tauc gap, between like materials": "an error in a change of 29%, against a bar of 9% and 24% for predicting no change"}}, "atoms_in_the_cell": {"Si": 44, "Te": 56}, "density_g_per_cm3": 4.19, "youngs_modulus_gpa": 22.359, "mean_coordination": 2.88, "mean_bond_length_angstrom": 2.497, "formation_energy_ev_per_atom": 0.034, "static_dielectric_constant": 9.709, "refractive_index": 2.96, "tauc_gap_ev": 1.267, "bulk_modulus_gpa": 14.836, "shear_modulus_gpa": 8.952, "electronic_dielectric_constant": 8.274, "hse06_gap_between_levels_at_gamma_ev": 0.933, "failures": [], "structure_from_the_learned_potential": {"cubic_cell_side_angstrom": 14.983, "positions_angstrom": {"Si": [[13.364, 4.122, 14.78], [4.715, 11.798, 9.928], [1.382, 7.457, 5.227], [8.94, 10.351, 4.473], [7.66, 2.941, 9.407], [8.939, 5.657, 12.317], [1.156, 5.137, 9.675], [0.79, 10.953, 9.533], [13.19, 5.965, 6.998], [7.817, 8.42, 13.222], [7.271, 8.909, 2.183], [9.82, 2.545, 10.381], [12.897, 8.253, 7.907], [6.642, 1.631, 3.677], [2.829, 10.566, 10.772], [6.306, 8.537, 0.019], [11.833, 10.572, 10.565], [9.841, 1.972, 12.701], [4.938, 10.373, 14.352], [14.661, 5.861, 5.137], [4.749, 6.739, 4.398], [10.208, 11.421, 12.097], [4.875, 4.564, 5.265], [3.602, 14.513, 3.769], [2.017, 2.944, 14.186], [14.04, 11.143, 11.095], [11.464, 2.054, 6.808], [11.677, 10.063, 6.883], [9.638, 1.032, 5.68], [2.809, 6.822, 6.947], [7.545, 2.095, 5.813], [2.773, 13.248, 6.72], [13.505, 11.593, 14.018], [0.161, 9.001, 8.289], [1.732, 7.317, 8.942], [6.555, 6.833, 2.948], [1.792, 10.729, 0.109], [10.138, 12.345, 4.623], [10.244, 0.853, 3.411], [8.003, 10.566, 12.3], [3.006, 11.134, 13.078], [7.122, 4.401, 5.932], [2.982, 4.514, 6.652], [0.915, 4.591, 11.949]], "Te": [[3.836, 11.1, 1.537], [6.892, 10.461, 10.012], [13.865, 5.734, 12.925], [13.98, 13.346, 12.267], [12.44, 11.263, 4.791], [13.587, 6.781, 3.02], [0.357, 3.281, 1.084], [2.208, 0.124, 1.751], [11.925, 2.043, 14.19], [7.947, 3.552, 13.498], [1.179, 8.321, 0.024], [3.194, 13.63, 13.089], [2.976, 5.092, 13.306], [8.439, 5.796, 4.255], [6.493, 10.598, 3.904], [5.687, 6.112, 0.654], [7.518, 5.215, 8.285], [9.971, 13.534, 2.431], [11.899, 5.079, 1.645], [12.643, 1.684, 3.303], [14.838, 12.05, 1.113], [8.597, 2.277, 2.121], [11.581, 1.187, 9.191], [4.806, 14.109, 10.869], [8.849, 14.815, 13.51], [0.841, 2.062, 12.121], [4.826, 11.952, 7.408], [6.956, 6.88, 11.419], [13.888, 4.408, 8.853], [9.781, 9.097, 2.443], [4.644, 3.113, 3.224], [9.298, 9.215, 6.702], [13.277, 0.622, 5.773], [4.987, 8.02, 6.558], [11.495, 8.135, 10.041], [14.273, 9.344, 13.0], [9.698, 13.684, 11.104], [6.1, 3.0, 11.462], [10.748, 4.841, 10.773], [11.033, 11.338, 14.483], [6.925, 11.943, 14.129], [3.922, 1.604, 0.112], [3.384, 8.104, 10.688], [0.785, 13.19, 8.291], [6.032, 14.232, 3.127], [1.013, 3.698, 5.212], [0.651, 9.765, 5.917], [9.956, 7.257, 13.954], [3.228, 0.682, 6.003], [2.644, 7.264, 3.062], [3.036, 3.54, 8.994], [6.496, 1.198, 7.99], [9.148, 13.682, 6.535], [11.852, 12.026, 8.515], [2.393, 12.358, 4.373], [11.151, 4.546, 6.301]]}}, "structure_relaxed_by_dft": {"cubic_cell_side_angstrom": 14.921, "positions_angstrom": {"Si": [[13.235, 4.14, 14.774], [4.567, 11.758, 9.982], [1.491, 7.435, 5.162], [8.897, 10.242, 4.415], [7.722, 2.861, 9.389], [8.986, 5.643, 12.219], [1.141, 5.191, 9.675], [0.688, 10.955, 9.482], [13.234, 5.933, 6.964], [7.808, 8.389, 13.167], [7.226, 8.799, 2.15], [9.855, 2.461, 10.37], [12.889, 8.203, 7.822], [6.663, 1.59, 3.66], [2.675, 10.556, 10.807], [6.258, 8.436, 0.004], [11.688, 10.615, 10.347], [9.866, 1.93, 12.677], [4.827, 10.248, 14.312], [14.692, 5.854, 5.111], [4.812, 6.641, 4.488], [10.118, 11.42, 11.945], [4.928, 4.488, 5.344], [3.595, 14.516, 3.736], [2.017, 3.095, 14.207], [13.841, 11.162, 10.983], [11.518, 1.999, 6.761], [11.654, 9.928, 6.719], [9.68, 0.994, 5.632], [2.838, 6.805, 6.944], [7.596, 2.023, 5.785], [2.71, 13.239, 6.707], [13.511, 11.697, 13.85], [0.174, 9.006, 8.199], [1.704, 7.336, 8.9], [6.579, 6.73, 2.988], [1.645, 10.592, 0.293], [10.09, 12.232, 4.544], [10.241, 0.772, 3.359], [7.959, 10.514, 12.243], [2.808, 10.976, 13.141], [7.19, 4.312, 5.926], [3.007, 4.496, 6.693], [0.871, 4.767, 11.971]], "Te": [[3.813, 11.031, 1.568], [6.776, 10.429, 9.995], [13.71, 5.848, 12.982], [13.828, 13.441, 12.034], [12.392, 11.123, 4.606], [13.488, 6.705, 3.026], [0.317, 3.342, 1.147], [2.232, 0.139, 1.697], [11.945, 1.959, 14.147], [7.98, 3.568, 13.426], [0.68, 8.398, 0.714], [3.171, 13.471, 13.316], [2.916, 5.292, 13.37], [8.5, 5.718, 4.246], [6.447, 10.484, 3.861], [5.742, 6.002, 0.669], [7.742, 5.127, 8.246], [9.801, 13.424, 2.362], [11.741, 4.951, 1.742], [12.701, 1.423, 3.22], [14.756, 12.292, 1.032], [8.618, 2.264, 2.11], [11.577, 1.098, 9.134], [4.453, 14.068, 10.901], [8.678, 14.763, 13.403], [0.847, 2.23, 12.126], [4.713, 11.913, 7.459], [6.991, 6.859, 11.324], [13.891, 4.316, 8.787], [9.739, 9.046, 2.344], [4.663, 3.1, 3.265], [9.289, 9.02, 6.595], [13.289, 0.491, 5.75], [5.058, 7.941, 6.648], [11.45, 8.135, 9.922], [14.394, 9.524, 12.855], [9.328, 13.646, 10.977], [6.142, 2.986, 11.404], [10.825, 4.748, 10.75], [11.022, 11.399, 14.294], [6.81, 11.844, 14.059], [3.916, 1.662, 0.061], [3.272, 8.101, 10.715], [0.711, 13.176, 8.234], [6.016, 14.153, 3.076], [1.087, 3.679, 5.172], [0.7, 9.742, 5.819], [10.007, 7.285, 13.809], [3.265, 0.713, 6.001], [2.831, 7.287, 3.049], [3.007, 3.544, 9.03], [6.54, 1.15, 7.951], [9.063, 13.603, 6.425], [11.742, 11.947, 8.233], [2.345, 12.39, 4.338], [11.291, 4.466, 6.084]]}}, "run_times": ["melt and quench on a learned NEP in LAMMPS, and an anneal on PET-MAD-S 1.6, 6 runs (100 atoms): 609 to 1,398 s each on 4 vCPUs (AMD EPYC, Intel Xeon).", "r²SCAN+rVV10 relaxation in VASP, 6 runs (100 atoms): 338 to 1,223 s each on 16 vCPUs (AMD EPYC, Intel Xeon).", "r²SCAN response to a field in VASP, 4 runs (100 atoms): 1,578 to 2,339 s each on 16 vCPUs (AMD EPYC, Intel Xeon).", "r²SCAN+rVV10 force constants in VASP, 4 runs (100 atoms): 681 to 853 s each on 16 vCPUs (AMD EPYC, Intel Xeon).", "r²SCAN+rVV10 elastic constants in VASP, 6 runs (100 atoms): 848 to 1,432 s each on 16 vCPUs (AMD EPYC, Intel Xeon).", "HSE06 levels in VASP, 4 runs (100 atoms): 136 to 276 s each on 16 vCPUs (Intel Xeon).", "r²SCAN optical spectrum in VASP, 4 runs (100 atoms): 385 to 719 s each on 16 vCPUs (AMD EPYC, Intel Xeon)."]}